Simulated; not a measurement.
{"material": "amorphous W₃₈N₃₇Ti₂₅", "family": "amorphous metals", "design": {"base": "W", "second": "N", "second_percent": 37, "third": "Ti", "third_percent": 25, "fourth": null, "fourth_percent": 0}, "nominal_atomic_percent": {"N": 37.0, "Ti": 25.0, "W": 38.0}, "method": "One cell of this glass, which learned potentials quenched from the melt and DFT then relaxed. One cell's values scatter about the glass's. Where there is nitrogen, springs keep its atoms from pairing while a cell is hot, so a real melt might lose that nitrogen as gas. So fast a quench leaves more disorder than a real glass has, and the composition may really crystallise or unmix. VASP then calculated the cells in r²SCAN at one k-point, without spin. A cell counts as relaxed if no force is over 0.15 eV/Å. For the moduli, our DFT code relaxed the atoms of this cell further, to a tolerance of 0.01 eV/Å, in r²SCAN at one k-point, at VASP's volume and with spin treated as in VASP. No atom moved by more than 0.04 Å. Our DFT code then relaxed the atoms again under each of six strains, at ±1%. A cell gives no moduli if an atom then moves by over 0.15 Å. One k-point is coarse for a metal, so a finer mesh could move the moduli either way. The moduli are Voigt's averages, an upper bound. Neighbours are counted within the mean of their solid-angle shells (but within 0.4 Å of the sum of their covalent radii for a pair with N), and their means are over the atoms. The mean bond length averages each kind of bond's median. The formation energy is from the elements' crystals and molecules, whose runs had their own cutoff and k-meshes, with no correction.", "check_against_measurements": {"summary": "Against measurements on amorphous metals, this method's mean error, and its root-mean-square error in a change, were: density 3% high and 9% (31 cases); Young's modulus 9% low and 17% (58 cases, and 2 with no value). Over amorphous materials of all sorts, they were 1% high and 2% for 50 bond lengths, and 1% high and 13% for 53 coordination numbers. No formation energy or thermal conductivity was compared. Magnetisations were compared almost only for alloys rich in Fe, Co and Ni. The spins start parallel, so a dilute alloy can keep a moment here and really be no ferromagnet, as Co₄₅Y₅₅ did, with 0.12 T. Moduli for which DFT relaxed the atoms under strain, as here, weren't compared with measurements. In those that were, a learned potential proposed how the atoms shift, which relaxes them less fully, and so gives stiffer values. So this record's method is probably further below measured moduli, on average, than that comparison shows.", "properties": {"density": {"bar": "missed, with an error in a change of 9%, against a bar of 5.5% and 80% for predicting no change", "least_change_taken_as_resolved": "10%"}, "Young's modulus": {"bar": "unchecked", "least_change_taken_as_resolved": "22%"}}}, "caution": "Some of these results are doubtful; see the notes after them.", "atoms_in_the_cell": {"N": 36, "Ti": 24, "W": 37}, "density_g_per_cm3": 11.563, "youngs_modulus_gpa": 211.6, "mean_coordination": 9.485, "mean_bond_length_angstrom": 2.593, "formation_energy_ev_per_atom": -0.595, "bulk_modulus_gpa": 221.107, "shear_modulus_gpa": 78.926, "failures": [], "structure_from_the_learned_potential": {"cubic_cell_side_angstrom": 10.66, "positions_angstrom": {"N": [[1.955, 5.637, 6.042], [5.936, 9.354, 7.286], [1.828, 0.283, 9.933], [0.218, 6.281, 2.43], [8.298, 7.334, 7.503], [10.047, 9.814, 8.094], [3.987, 9.502, 8.861], [0.109, 7.171, 7.743], [3.546, 1.0, 2.599], [10.324, 10.399, 5.216], [0.829, 8.155, 5.295], [9.85, 5.663, 5.601], [2.63, 6.508, 3.599], [8.149, 8.712, 5.273], [0.548, 3.454, 4.372], [4.191, 7.813, 6.045], [2.76, 6.852, 8.596], [6.624, 1.529, 1.989], [9.555, 4.292, 1.586], [0.532, 2.384, 7.279], [5.758, 1.066, 8.773], [8.892, 1.961, 4.524], [3.222, 2.798, 8.412], [4.907, 4.49, 6.853], [0.477, 8.3, 10.195], [4.208, 1.715, 0.324], [5.69, 3.723, 9.8], [1.816, 4.672, 9.994], [0.772, 9.064, 2.053], [5.486, 6.776, 9.973], [7.944, 0.747, 7.014], [9.82, 0.841, 1.505], [7.744, 9.232, 9.782], [6.386, 0.149, 4.539], [3.042, 9.005, 0.931], [1.244, 2.802, 1.883]], "Ti": [[9.889, 8.607, 6.485], [0.291, 10.17, 0.291], [8.379, 0.077, 5.227], [4.585, 7.616, 8.096], [8.521, 0.117, 8.759], [3.614, 0.828, 9.116], [8.938, 2.447, 7.174], [2.018, 7.297, 1.833], [0.68, 0.651, 8.313], [0.088, 1.667, 5.376], [2.455, 8.813, 9.81], [0.524, 6.49, 4.381], [5.924, 9.817, 9.187], [6.905, 1.994, 3.973], [3.075, 4.742, 7.555], [7.901, 6.68, 5.503], [2.33, 1.54, 0.916], [0.858, 6.466, 9.459], [1.875, 7.396, 6.842], [9.365, 8.098, 9.155], [5.213, 2.908, 8.044], [6.143, 1.813, 10.643], [0.59, 4.196, 6.298], [10.116, 2.578, 2.694]], "W": [[4.73, 7.993, 1.061], [6.073, 5.087, 0.664], [2.723, 1.81, 6.633], [2.55, 9.934, 2.603], [4.323, 0.498, 4.434], [8.255, 10.26, 0.886], [10.352, 10.338, 3.073], [8.901, 4.02, 4.786], [5.934, 0.847, 6.684], [6.182, 9.938, 2.44], [6.02, 8.924, 5.339], [7.7, 3.761, 9.249], [8.575, 5.931, 2.564], [8.233, 8.618, 3.242], [6.105, 7.067, 3.092], [2.02, 1.985, 3.689], [0.315, 3.65, 8.978], [9.065, 5.404, 10.578], [1.655, 9.989, 5.202], [6.949, 4.203, 6.527], [2.435, 4.527, 4.408], [10.031, 7.765, 1.248], [3.793, 8.128, 4.02], [3.449, 6.1, 10.349], [5.208, 6.088, 5.679], [7.741, 3.326, 1.647], [9.417, 5.463, 7.646], [3.742, 9.777, 6.802], [4.073, 5.348, 2.523], [9.436, 1.997, 10.405], [6.479, 4.584, 3.677], [6.991, 6.352, 8.512], [3.636, 3.604, 10.289], [0.932, 4.671, 1.186], [4.719, 2.648, 2.262], [7.309, 7.696, 0.481], [4.518, 3.223, 5.159]]}}, "structure_relaxed_by_dft": {"cubic_cell_side_angstrom": 10.668, "positions_angstrom": {"N": [[2.051, 5.604, 6.055], [5.924, 9.33, 7.3], [1.83, 0.285, 9.936], [0.244, 6.273, 2.336], [8.296, 7.392, 7.499], [10.082, 9.845, 8.158], [4.006, 9.508, 8.91], [0.123, 7.191, 7.743], [3.499, 1.052, 2.592], [10.323, 10.402, 5.222], [0.799, 8.156, 5.327], [9.845, 5.673, 5.564], [2.564, 6.45, 3.598], [8.174, 8.733, 5.299], [0.534, 3.419, 4.376], [4.154, 7.818, 6.05], [2.773, 6.838, 8.62], [6.665, 1.466, 1.995], [9.575, 4.312, 1.605], [0.529, 2.402, 7.277], [5.728, 1.066, 8.788], [8.874, 1.954, 4.563], [3.235, 2.78, 8.43], [4.821, 4.413, 6.803], [0.49, 8.256, 10.244], [4.203, 1.673, 0.328], [5.733, 3.691, 9.824], [1.87, 4.626, 9.923], [0.774, 9.102, 2.038], [5.514, 6.807, 10.004], [7.943, 0.78, 7.026], [9.907, 0.895, 1.472], [7.761, 9.255, 9.799], [6.401, 0.124, 4.574], [3.034, 9.024, 0.886], [1.363, 2.913, 2.026]], "Ti": [[9.901, 8.616, 6.528], [0.29, 10.171, 0.243], [8.393, 0.098, 5.273], [4.588, 7.614, 8.156], [8.518, 0.142, 8.764], [3.608, 0.825, 9.124], [8.907, 2.516, 7.163], [2.004, 7.278, 1.809], [0.71, 0.666, 8.313], [0.084, 1.664, 5.416], [2.432, 8.79, 9.783], [0.464, 6.551, 4.314], [5.929, 9.846, 9.196], [6.882, 1.973, 3.959], [3.026, 4.73, 7.713], [7.935, 6.682, 5.516], [2.297, 1.554, 0.886], [0.88, 6.461, 9.441], [1.943, 7.387, 6.835], [9.365, 8.124, 9.181], [5.214, 2.912, 8.047], [6.147, 1.798, 10.66], [0.581, 4.235, 6.299], [10.153, 2.596, 2.701]], "W": [[4.719, 8.022, 1.065], [6.14, 5.095, 0.714], [2.752, 1.781, 6.614], [2.534, 9.938, 2.59], [4.319, 0.428, 4.438], [8.288, 10.311, 0.862], [10.37, 10.372, 3.044], [8.867, 4.013, 4.756], [5.905, 0.807, 6.691], [6.224, 9.97, 2.353], [5.997, 8.908, 5.339], [7.663, 3.847, 9.217], [8.609, 5.94, 2.568], [8.221, 8.624, 3.271], [6.076, 7.088, 3.089], [2.026, 1.899, 3.77], [0.268, 3.678, 8.982], [9.055, 5.41, 10.595], [1.661, 9.996, 5.173], [6.93, 4.257, 6.487], [2.38, 4.512, 4.407], [9.955, 7.851, 1.298], [3.755, 8.094, 3.997], [3.496, 6.092, 10.389], [5.194, 6.08, 5.721], [7.76, 3.335, 1.658], [9.452, 5.524, 7.628], [3.743, 9.789, 6.834], [4.121, 5.352, 2.552], [9.428, 2.039, 10.367], [6.463, 4.569, 3.689], [7.018, 6.369, 8.548], [3.715, 3.587, 10.32], [0.968, 4.582, 1.091], [4.787, 2.621, 2.248], [7.358, 7.747, 0.482], [4.462, 3.187, 5.137]]}}, "notes_on_the_results": {"known_limit": "A later test found that the cells of amorphous W₃₈N₃₇Ti₂₅ have partly unmixed. On average, W is 52% of the atoms in a cell's richer half and 25% in the other, where a random mix would give about 46% and 30%. The means over the cells may therefore depend on their size, and needn't be a uniform film's."}, "run_times": ["tight r²SCAN relaxation in our DFT code, 6 runs (97 to 103 atoms): 28 to 88 s each on 16 vCPUs (AMD EPYC, Intel Xeon).", "r²SCAN relaxations in our DFT code at a strain of each sign, 21 runs (97 to 103 atoms): 54 to 523 s each on 16 vCPUs (AMD EPYC, Intel Xeon)."]}